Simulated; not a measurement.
{"formula": "Y3ScRh", "space_group": "C2/m", "property": "plasma frequency and Fermi velocity", "method": {"name": "r²SCAN", "program": "The DFT code and BoltzTraP2 26.3.1", "known_error": "In our tests on 28 metals, its plasma frequencies missed the measured ones by 13% in the median and were mostly too high, most of all in the magnets Fe and FeSn, at 1.7 and 2.6 times the measured."}, "notes": ["BoltzTraP2 interpolated the bands from 4242 irreducible k-points. The sums over the Fermi surface are at 300 K, without spin–orbit coupling. The plasma frequency is Drude's, unscreened. All electrons are taken to have one mean free path λ, which isn't calculated. Correlations that make electrons heavier are left out.", "These are the figures of the magnetic order that is given, and can change much with that order."], "caution": "The crystal's structure or ground state is in some doubt; see the notes after the results.", "values": {"plasma_frequency_eV": 1.8, "rms_fermi_velocity_1e5_m_per_s": 1.87, "resistivity_times_mean_free_path_1e-16_ohm_m2": 30.4, "lowest_plasma_frequency_eV": 1.67, "highest_plasma_frequency_eV": 1.94, "resistivity_times_mean_free_path_along_best_axis_1e-16_ohm_m2": 26.5, "resistivity_times_mean_free_path_along_worst_axis_1e-16_ohm_m2": 36.3, "spin_polarisation_of_current_percent": 7}, "structure": {"cell": {"a": 11.469, "b": 8.584, "c": 8.005, "beta": 134.08}, "sites": [["Y", "4i", 0.0517, 0, 0.2649], ["Y", "8j", 0.2422, 0.3013, 0.2054], ["Sc", "4i", 0.4513, 0, 0.6501], ["Rh", "4i", 0.2574, 0, 0.1392]], "relaxed_in": "r²SCAN", "starting_structure": "a calculated one from the Alexandria database"}, "ground_state": {"method": "r²SCAN", "program": "dft", "energy_above_hull_meV_per_atom": 73, "magnetic_order": "ferromagnetic", "kind_of_order_is_decided_in_this_method": false}, "notes_on_the_results": {"notes": ["The plasma frequency is 1.94 eV at 2° from the normal to the bc plane, 1.80 along b and 1.67 at 2° from c, with a root mean square of 1.80.", "The resistivity times λ is 26.5 × 10⁻¹⁶ Ω m² normal to the bc plane, 30.1 along b and 36.3 along c, with a harmonic mean of 30.4.", "The mean plasma frequency is 1.32 eV for the majority spin and 1.23 eV for the minority spin, which add in squares. In these sums the two spins have 0.57 and 0.44 states per eV and atom, with root-mean-square velocities of 1.82 and 1.93 × 10⁵ m/s. With one relaxation time, the current's spin polarisation is 7%, in favour of the majority spin.", "The remaining notes are on the crystal's structure and ground state.", "The magnetic order is undecided, since a rougher run with opposed spins, which are slight within the atomic spheres, ended near or below parallel spins and wasn't followed up. DFT often gives a metal weak moments that the real one lacks, so this one's may not be real."]}, "run_times": {"this_property": ["r²SCAN single point with band energies, 15 runs (10 atoms, 288 k-points, spin-polarised): from 46 s (bands at 205 k-points) to 2.2 min (bands at 320 k-points) on 16 vCPUs, summing to 19 min.", "BoltzTraP2, band interpolation and Boltzmann transport, 4 runs (10 atoms, 15 bands): from 6 s (78 irreducible k-points) to 15 s (1,550 irreducible k-points) on 4 vCPUs (Intel Xeon), summing to 35 s.", "BoltzTraP2, band interpolation and Boltzmann transport (10 atoms, 15 bands, 4,242 irreducible k-points): 64 s on 32 vCPUs (AMD EPYC).", "Together these used 5.6 vCPU-hours."]}}